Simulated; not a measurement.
{"formula": "RbTlO2", "space_group": "R-3m", "property": "large polarons", "method": {"name": "r²SCAN, by Fröhlich's model and Feynman's solution of it, from the band masses, the Born charges and the vibrations at Γ", "program": "dft", "known_error": "In our tests on six simple semiconductors and halides, the electrons' coupling lay within 20% of the value that follows from measurements in five (listed by Devreese, arXiv:cond-mat/0004497) and was half of it in CuCl (whose measured phonon we took from memory), and holes, edges of d or f bands and compounds of Pb, Bi or Po weren't tested."}, "notes": ["Spin–orbit coupling is left out. Where an edge is made of the levels of Tl, other than s levels, it can change that carrier's mass severalfold, and the other values change with the mass.", "Masses are in electron masses, at the polar phonons' energy from each band edge, and α is the Fröhlich coupling. The model leaves out short-range forces, which can trap a carrier whatever its α.", "Here k is in the reciprocal vectors of the cell that is given.", "The remaining notes are on the crystal's structure and ground state.", "The gap in r²SCAN is typically 20 to 30% too narrow, by our tests."], "caution": "Some of these results are doubtful; see the notes after them.", "values": {"electron_frohlich_coupling": 1.27, "electron_polaron_binding_meV": 65, "electron_polaron_mass_m_e": 0.39, "hole_frohlich_coupling": null, "hole_polaron_binding_meV": null, "hole_polaron_mass_m_e": null, "mean_longitudinal_polar_phonon_meV": 51}, "structure": {"cell": {"a": 3.484, "c": 19.192}, "sites": [["Rb", "3a", 0, 0, 0], ["Tl", "3b", 0, 0, 0.5], ["O", "6c", 0, 0, 0.2281]], "relaxed_in": "r²SCAN", "starting_structure": "a calculated one from the Materials Project"}, "ground_state": {"method": "r²SCAN", "program": "dft", "energy_above_hull_meV_per_atom": 0, "magnetic_order": "none"}, "notes_on_the_results": {"notes": ["ε∞ is 4.69 and ε₀ is 13.4, and 1/ε∞ − 1/ε₀, as a mean over directions, is 0.139. The longitudinal polar modes that screen most lie at about 53 meV.", "Electrons, at Γ: the conductivity mass is 0.31, and α uses ⟨√m⟩² = 0.31. Summed over the polar modes, α is 1.27, and with a mean phonon of 50 meV the length √(ħ/2mω) is 15.7 Å. The polaron is bound by 65.2 meV, and its mass is 0.39.", "Holes, at the zone-boundary point k = (0.5, 0, 0.5): the conductivity mass is 1.4, and α uses ⟨√m⟩² = 2.0. Summed over the polar modes, α is 3.22, and with a mean phonon of 50 meV the length √(ħ/2mω) is 6.2 Å. The polaron is bound by 169 meV, and its mass is 4.1. With the band's anisotropy, the coupling is taken to add to the polaron's mass as α = 4.31 would in a round band. By direction and band, the masses run from about 0.57 to 8.9 or more, so one mass stands for them only roughly. None of these numbers for the holes counts as a value, since in r²SCAN another valley at the zone-boundary point k = (0, 0, 1.5), or a flat stretch of the band, lies within 0.05 eV of their edge, and the model leaves that out.", "With so narrow a calculated gap, ε∞ and a light band's mass can be far off, and the polarons' values with them."]}, "run_times": {"this_property": ["r²SCAN DFPT Γ-point phonons, permittivity and Born charges with their ground state (4 atoms, 432 k-points, further k-points of its own for the field's response): 15 s on 16 vCPUs (AMD EPYC).", "r²SCAN single point with band energies, 5 runs (4 atoms, 196 k-points): from 5 s (bands at 56 k-points) to 6 s (bands at 18 k-points) on 4 vCPUs (AMD EPYC), summing to 28 s.", "Together these used 5.9 vCPU-minutes."]}}